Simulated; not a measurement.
{"step": "Si2H6* → 2 SiH3*", "covered_by": "Si*, 14 in the cell, or 14.4 a nm²", "face": "CsCl-type RuSi(110)", "about": "Part of a network of reactions for the thermal atomic layer deposition of RuSi on itself. The slab was cut from the crystal at rev-vdW-DF2's lattice (a = 2.931 Å), and is 6.3 Å thick, with its lowest 50% of atoms held and Ru and Si outermost. In rev-vdW-DF2 it had the lowest surface energy of 8 endings of 5 low-index faces that aren't polar, each in its smallest cell, at chemical potentials midway between those of the film's equilibria with its two neighbouring solids. In rev-vdW-DF2's tests of this slab with Cl, CO and an adatom, a finer k-mesh than the energies' moved an energy of adsorption by up to 0.03 eV (1.5%), a wider cell (where the site was the same) by 0.02 eV (1.1%), and more held layers by 0.04 eV (2.2%), where the percentages are of those energies' mean size. The film is taken to be this form of the crystal, though it may grow in another, or be amorphous.", "method": "Plane-wave PAW DFT in our DFT code. rev-vdW-DF2 made the structures and vibrations, from starts that learned potentials proposed, and r²SCAN+rVV10, optB88-vdW and RPBE are single points on those structures. optB88-vdW is close kin to rev-vdW-DF2, so their agreement shows little. RPBE has no dispersion, so it binds large fragments too weakly, to the slab and to each other. A star marks what is adsorbed. Energies are electronic, with no zero-point energy unless they say so. PET-MAD ran with D3 dispersion. The slab is Ru32Si32, with its lowest 32 atoms held, in a cell of 0.97 nm² by 27.5 Å, with a dipole correction. Its k-mesh is 2×2 shifted for structures and 3×3 for energies, which are extrapolated from a Gaussian smearing of 0.2 eV. Each energy had a search for lower electronic states. rev-vdW-DF2's also tested for a magnet, and the other methods have spin only where it found one. In a bond or a structure the slab's atoms are marked (s) and the layer's (l), and z is from the slab's highest atom under the layer alone. Atoms count as bonded within 1.22 times the sum of their covalent radii plus 0.1 Å, and hollows of different stacking aren't told apart. Wavenumbers are with the slab held still, so by the reduced mass the stretch of a bond to one of its atoms is too low, by up to about half where that atom is much the lighter. The layer is held still too, so the stretch of a heavy atom's bond to one of its light atoms can be several times too low. The layer serves as the surface. Its atoms stay near their places in the lowest arrangement found in which all touch the slab, and none of the slab's moves by over about 1.8 Å. Each energy is taken against that layer alone. Whatever the equation names is added to the whole layer. Whether such a layer would form, or last at a process's temperature, isn't tested here. Each reactant and product is at its lowest found, in a cell of its own with the whole layer. But Si2H6* was sought by landing the free molecule, so a lower form may lie behind a barrier. A path may pass through such a form, and the values still count from the given one.", "the_layer_alone_in_rev-vdW-DF2": {"copies_by_their_bonds": {"Si to 1 Ru and 1 Si": 10, "Si to 2 Ru and 1 Si": 4}, "contacts_of_bonding_length_between_copies": {"Si–Si": 22}}, "search": "The learned potential PET-MAD began 18 scans and 40 guesses with the bonds half made, and refined the lowest. DFT tried 3 of its lowest paths, and a lower one may exist. Moves between sites are taken to be faster than the step.", "known_errors": ["Against 15 barriers of small molecules on Ru, Rh, Ir and NiAl, derived from measurements (three are those of functionals that match molecular beams, one of them RPBE), the mean absolute error was 0.41 eV (46% of the mean size) in rev-vdW-DF2, 0.50 (55%) in r²SCAN+rVV10, 0.35 (39%) in optB88-vdW and 0.16 (18%) in RPBE. On average rev-vdW-DF2 put the 7 from the gas 0.56 eV (77%) too low, the 5 splittings on the surface 0.29 eV (31%) too low and the 3 recombinations 0.28 eV (22%) too high. In rev-vdW-DF2, 29 differences between them of over 0.2 eV (0.87 on average) were 58% off, and 86% had the right sign. So rev-vdW-DF2 missed our pass mark (0.2 eV and 25%, with differences under 50% off and 85% right in sign). RPBE met it. Trends between faces are barely tested. No measured case had a halogen, a precursor or a large ligand, or was on Mo or a silicide.", "That check is of clean faces. Among spectators only two values were checked, water's binding among O on Ru and CO's barrier to burning among O on Rh (with 0.44 of a layer, against the measured 0.5), and the mean absolute error was 0.18 eV (20% of the mean size) in rev-vdW-DF2, 0.33 (37%) in r²SCAN+rVV10, 0.18 (21%) in optB88-vdW and 0.27 (30%) in RPBE. These are too few for a pass.", "A lower arrangement may exist. A fragment that is no step's reactant has seldom had such a start.", "Of 161 random states and tops on covered faces, a search twice as long from another seed found one lower by over 0.1 eV for 29 (18%), by 1.12 eV at most, and only a higher one for 25. It found one for 1 of the 2 that had none.", "In 14 random cases with no spin in the narrower cells, VASP's r²SCAN+rVV10 gave the saddles' heights over their two ends within 0.008 eV of this program's on average (1.0% of their mean size), and 0.04 eV at worst."], "outcome": "The top is a saddle that was converged on DFT's forces, with a negative curvature along its mode. DFT relaxations from its two sides gave the structures before and after it. Those could stop at 0.05 eV/Å, so either may be a shelf and no true minimum.", "top_above_the_reactants_eV": {"covered": {"rev-vdW-DF2": 1.15, "r²SCAN+rVV10": 1.22, "optB88-vdW": 1.25, "RPBE": 1.32, "range": "0.17 eV, 14% of their mean size (0.10 eV without RPBE)"}, "clean": {"rev-vdW-DF2": 0.94, "r²SCAN+rVV10": 1.08, "optB88-vdW": 0.85, "RPBE": 0.93}}, "top_above_the_free_molecule_eV": {"covered": {"rev-vdW-DF2": 0.78, "r²SCAN+rVV10": 0.87, "optB88-vdW": 0.79, "RPBE": 1.52, "range": "0.74 eV, 75% of their mean size (0.09 eV without RPBE)", "signs": "agree"}, "clean": {"rev-vdW-DF2": -1.9, "r²SCAN+rVV10": -2.06, "optB88-vdW": -1.7, "RPBE": -0.84}}, "top_above_the_products_eV": {"covered": {"rev-vdW-DF2": 1.77, "r²SCAN+rVV10": 1.79, "optB88-vdW": 1.96, "RPBE": 2.06, "range": "0.29 eV, 15% of their mean size (0.19 eV without RPBE)"}, "clean": {"rev-vdW-DF2": 0.89, "r²SCAN+rVV10": 0.98, "optB88-vdW": 0.84, "RPBE": 0.92}}, "reaction_energy_eV": {"covered": {"rev-vdW-DF2": -0.62, "r²SCAN+rVV10": -0.56, "optB88-vdW": -0.71, "RPBE": -0.74, "range": "0.18 eV, 27% of their mean size (0.15 eV without RPBE)", "signs": "agree"}}, "rise_of_the_top_from_the_clean_face_eV": {"rev-vdW-DF2": 2.68, "r²SCAN+rVV10": 2.93, "optB88-vdW": 2.49, "RPBE": 2.37, "range": "0.56 eV, 21% of their mean size (0.44 eV without RPBE)", "signs": "agree"}, "rates": {"about": "By transition-state theory, at kT/h over the highest in free energy of the top and the two sides, with no tunnelling, diffusion or count of equivalent paths. Where two fragments meet, a constant is per site, and is to be multiplied by both coverages. The adsorbate's atoms vibrate harmonically on a rigid slab, with imaginary modes and those under 50 cm⁻¹ raised to that, which understates the entropy of what is loosely bound. They leave out the layer's own vibrations and the entropy of its arrangements.", "°C": [200, 300, 400], "forward": {"rev-vdW-DF2_zero_point_change_to_the_top_eV": -0.04, "rev-vdW-DF2_prefactor_over_the_top_at_300_°C_per_s": "6.8e+11", "log10_rate_constant_per_s": {"rev-vdW-DF2": [0.0, 2.0, 3.5], "r²SCAN+rVV10": [-0.8, 1.4, 3.0], "optB88-vdW": [-1.1, 1.2, 2.8], "RPBE": [-1.9, 0.5, 2.2], "range": [1.9, 1.5, 1.3], "range_without_RPBE": [1.1, 0.8, 0.7]}}, "backward": {"rev-vdW-DF2_zero_point_change_to_the_top_eV": -0.03, "rev-vdW-DF2_prefactor_over_the_top_at_300_°C_per_s": "9.5e+11", "log10_rate_constant_per_s": {"rev-vdW-DF2": [-6.5, -3.3, -1.0], "r²SCAN+rVV10": [-6.7, -3.5, -1.2], "optB88-vdW": [-8.6, -5.0, -2.4], "RPBE": [-9.7, -5.9, -3.2], "range": [3.2, 2.6, 2.2], "range_without_RPBE": [2.1, 1.7, 1.4]}}, "from_the_gas": {"about": "Of an ideal gas that is trapped at every collision, and then either leaves or takes this step, on 15 sites a nm².", "collisions_per_site_and_s_at_10_Pa": [10000.0, 9300.0, 8600.0], "log10_chance_per_collision": {"rev-vdW-DF2": [-11.7, -10.1, -9.0], "r²SCAN+rVV10": [-12.7, -10.9, -9.7], "optB88-vdW": [-11.8, -10.2, -9.1], "RPBE": [-19.6, -16.7, -14.6], "range": [7.9, 6.6, 5.6], "range_without_RPBE": [1.0, 0.8, 0.7]}}}, "in_rev-vdW-DF2": {"apart": {"Si2H6*": "no bond to the slab", "SiH3*": "Si to 1 Si"}, "along_the_path": {"before": {"eV_against_the_top_on_the_structures_mesh": -1.11, "parting_Si1–Si5_Å": 2.36, "bonded": "no bond to the slab"}, "top": {"eV_against_the_top_on_the_structures_mesh": 0.0, "parting_Si1–Si5_Å": 2.62, "bonded": "Si to 1 Si (×2)"}, "after": {"eV_against_the_top_on_the_structures_mesh": -1.03, "parting_Si1–Si5_Å": 3.66, "bonded": "Si to 1 Si (×2)"}}, "at_the_top": {"bonds_to_the_slab_Å": {"Si1–Si(l)": [2.88], "Si5–Si(l)": [2.67]}, "own_bonds_Å": {"Si1–H2": 1.51, "Si1–H3": 1.51, "Si1–H4": 1.5, "Si1–Si5": 2.62, "Si5–H6": 1.51, "Si5–H7": 1.5, "Si5–H8": 1.51}, "bader_charge_e": -0.15, "bader_charges_e": {"Si1": 1.87, "H2": -0.66, "H3": -0.63, "H4": -0.64, "Si5": 1.83, "H6": -0.64, "H7": -0.65, "H8": -0.63}, "work_function_eV": {"the_layer_alone": 4.31, "with_it": 4.88}, "wavenumbers_cm-1": "211i 43 55 75 142 159 206 274 369 477 511 522 806 838 845 882 959 967 2009 2032 2055 2073 2104 2124", "structure_Å": "Si1 0.00 0.00 4.89; H2 -0.41 1.35 4.36; H3 0.68 0.37 6.19; H4 -1.28 -0.73 5.18; Si5 1.71 -1.98 5.10; H6 2.08 -3.43 4.87; H7 2.99 -1.25 5.36; H8 0.93 -2.08 6.38; Si(l) 0.04 -0.32 2.03; Si(l) 1.60 -2.14 2.44"}}, "notes": ["Si2H6* is bound differently on the clean face (Si to 2 Ru (×2); H to 1 Ru (×2)), so the two faces' values are of unlike states.", "Si2H6* is taken as it lands from the gas, with no full bond from its Si to the slab. A form with one may be much lower, and may be the one in which it lands on another face.", "In RPBE the reactant lies above the free molecule at this structure, so barriers and rates from that state mean little there."], "doubts": ["Some of these results are doubtful; see the notes after them."], "notes_on_the_results": {"doubts": ["On PET-MAD 32 of 40 starts of Si2H6* on the clean face broke up, so it may split as it lands. Its state is only the lowest that stayed whole.", "SiH3* moves distant atoms of the slab or the layer by up to 1.03 Å, so its energy may include a change of the face itself.", "The top moves distant atoms of the slab or the layer by up to 0.95 Å, so its energy may include a change of the face itself."]}, "run_times": ["a search for a fragment's layers with the learned potential PET-MAD (84 atoms): 1,604 s on 16 vCPUs (AMD EPYC).", "anneals by molecular dynamics, and relaxations with a learned potential, and not DFT (78 atoms): 102 s on one shared H100.", "relaxations with a learned potential, and not DFT (78 atoms): 2 s on one shared H100.", "rev-vdW-DF2 relaxation of a slab in our DFT code, 5 runs (78 atoms): 47 to 91 s each on 16 vCPUs (AMD EPYC).", "rev-vdW-DF2 single point on a slab in our DFT code, with a search for lower electronic states, 4 runs (78 to 86 atoms): 35 to 260 s each on 16 vCPUs (AMD EPYC, Intel Xeon).", "a search for a fragment's poses with the learned potential PET-MAD (86 atoms): 176 s on 16 vCPUs (Intel Xeon).", "a search for a step's saddles with the learned potential PET-MAD (86 atoms): 1,370 s on 16 vCPUs (AMD EPYC).", "rev-vdW-DF2 search for a saddle and its ends in our DFT code, with the learned potential PET-MAD choosing the steps (86 atoms): 760 s on 16 vCPUs (AMD EPYC).", "r²SCAN+rVV10 single point on a slab in our DFT code, with a search for lower electronic states, 2 runs (78 to 86 atoms): 112 to 134 s each on 16 vCPUs (AMD EPYC, Intel Xeon).", "optB88-vdW single point on a slab in our DFT code, with a search for lower electronic states, 2 runs (78 to 86 atoms): 30 to 33 s each on 16 vCPUs (AMD EPYC).", "RPBE single point on a slab in our DFT code, with a search for lower electronic states, 2 runs (78 to 86 atoms): 29 to 43 s each on 16 vCPUs (AMD EPYC, Intel Xeon).", "rev-vdW-DF2 force constants of an adsorbate by finite differences in our DFT code, 2 runs (86 atoms): 367 to 431 s each on 16 vCPUs (AMD EPYC, Intel Xeon)."]}